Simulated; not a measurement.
{"formula": "Ti2Pd2SnGe", "space_group": "Pm", "property": "Bader charges", "method": {"name": "r²SCAN, with Bader's analysis of the density", "program": "our DFT code", "known_error": "In our tests on over 100 crystals, our DFT code's and VASP's mean charges of an element differed by 0.01 e in the median, and by about 0.3 e at most, in perchlorates, where our DFT code's match a calculation with all the electrons."}, "notes": ["Sites are numbered by element in the order of the structure's list, and are given only where an element's atoms differ by 0.05 e or more.", "A Bader charge is not an oxidation state: in a salt it's usually smaller, and in an alloy it also counts how the atoms share the space.", "Our own script averages the atoms' charges, and gives any maximum of the density on a bond between two like atoms of a non-metal or metalloid to those atoms.", "The values leave out spin–orbit coupling.", "The remaining notes are on the crystal's structure and ground state.", "In an intermetallic compound, boride, carbide or silicide of a transition metal, the gap in r²SCAN can be too wide as well as too narrow."], "structure": {"cell": {"a": 10.472, "b": 4.273, "c": 10.484, "beta": 109.5}, "sites": [["Ti", "1a", 0, 0, 0], ["Ti", "1a", 0.2423, 0, 0.7519], ["Ti", "1a", 0.4917, 0, 0.4865], ["Ti", "1a", 0.7481, 0, 0.2466], ["Ti", "1b", 0.1191, 0.5, 0.3636], ["Ti", "1b", 0.368, 0.5, 0.1218], ["Ti", "1b", 0.627, 0.5, 0.877], ["Ti", "1b", 0.8674, 0.5, 0.6207], ["Pd", "1a", 0.2411, 0, 0.9985], ["Pd", "1a", 0.4961, 0, 0.7466], ["Pd", "1a", 0.7373, 0, 0.4885], ["Pd", "1a", 0.9967, 0, 0.2406], ["Pd", "1b", 0.1187, 0.5, 0.6292], ["Pd", "1b", 0.3677, 0.5, 0.3621], ["Pd", "1b", 0.6287, 0.5, 0.1292], ["Pd", "1b", 0.8792, 0.5, 0.8793], ["Sn", "1a", 0.4962, 0, 0.9986], ["Sn", "1a", 0.7473, 0, 0.7461], ["Sn", "1a", 0.9949, 0, 0.495], ["Sn", "1b", 0.3686, 0.5, 0.6185], ["Ge", "1a", 0.2448, 0, 0.2452], ["Ge", "1b", 0.1217, 0.5, 0.8743], ["Ge", "1b", 0.6186, 0.5, 0.3699], ["Ge", "1b", 0.8725, 0.5, 0.1224]], "relaxed_in": "r²SCAN", "starting_structure": "a calculated one from the Open Quantum Materials Database"}, "values": {"mean_charges_e": {"Ti": 1.49, "Pd": -1.34, "Sn": -0.03, "Ge": -0.27}, "charges_of_unlike_sites_e": {"Pd1": -1.29, "Pd2": -1.46, "Pd3": -1.34, "Pd4": -1.29, "Pd5": -1.4, "Pd6": -1.29, "Pd7": -1.34, "Pd8": -1.34}, "mean_basin_volumes_Å3": {"Ti": 11.2, "Pd": 22.1, "Sn": 23.4, "Ge": 20.4}}, "ground_state": {"method": "r²SCAN", "program": "our DFT code", "energy_above_hull_meV_per_atom": 47, "magnetic_order": "none"}, "run_times": {"this_property": ["Our DFT code, r²SCAN single point with Bader charges (24 atoms, 84 k-points): 38 s on 16 vCPUs (AMD EPYC)."]}}